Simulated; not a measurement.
{"film": "amorphous In–Zn oxide (In:Zn = 1:5)", "defect": "an oxygen vacancy", "method": "Plane-wave PAW DFT in VASP 6.6.1, with the potentials In_d, Ga_d_GW, Zn, O and H, at 450 eV, in a periodic amorphous cell of about 72 metal atoms, made self-consistent at the one k-point (¼, ¼, ¼). Each run begins with a rough one in PBEsol, which in a charged cell gives a BRMIX warning, as it starts from neutral atoms. Every run is a single point at a structure that r²SCAN relaxed in our DFT code, in a cell that a learned potential had quenched. A defect's structure is a minimum from a search about one site. It needn't be the lowest there, nor its charge the stable one. The cell has one defect for about 100 O, and a uniform background cancels any charge. Its O are matched to the perfect film's by the least movement, which also names any vacant site, and a distance from the defect is from the nearest of that site and its H. r²SCAN and LAK are meta-GGAs, and HSE06 is a screened hybrid. A hyperfine coupling, as ESR or ENDOR sees it, is between the cell's one unpaired electron and a nucleus, with the atoms at rest, scalar relativity and no spin–orbit coupling. It has an isotropic (Fermi contact) part and a dipolar one, and its principal values include both. The core's polarisation is included for O, and left out for the metals. The nuclear g-factors are 5.586 for ¹H, −0.758 for ¹⁷O, 1.231 for ¹¹⁵In, 1.344 for ⁶⁹Ga and 0.350 for ⁶⁷Zn, from PySCF's table. An atom's spin is that within its own sphere, so the atoms' spins add up to less than one, and H's small sphere holds only about 37% of a neutral H atom's. The spread is the share of the atoms over which the spin lies, by the participation ratio of their spins' sizes. The pattern's standard deviation is that in field of all the ESR lines together, resolved splittings included, from the couplings of all the cell's In, Ga and H, taken as those isotopes, over all directions, at a g of 2 and in a much greater field. It isn't one line's width, and where one nucleus gives most of it, ESR may see separate lines. In, Ga and Zn count as bonded to O within 2.65, 2.35 and 2.5 Å, and to H within 2.45, 2.2 and 2.25, and H to O within 1.3.", "film's_making": "The film is modelled by 6 cubic, periodic and stoichiometric cells of 150 atoms, with no surface and no hydrogen of their own. A learned potential cooled each from a melt, at 30 K/ps from 1,900 to 700 K, at no pressure. Most compositions were cooled more slowly, but those like this one then tend to crystallise. 2 more of this film's cells were dropped for beginning to crystallise. r²SCAN relaxed the cells to zero pressure, though a cube keeps a shear stress of about 1 GPa, and aged them: it put a vacancy (neutral, and +2) or a proton at each O, or a hydride beside each metal atom, relaxed, undid that and relaxed again, and kept any form that was over 0.04 eV lower with no O–O or metal–metal bond. A wider search can still find lower ones. A sputtered or ALD film isn't made so, and its structure may differ.", "known_errors": "Such a form is almost never the stable one, and many sites have none. Of about 2,100, 99% lay over the mean of the two neighbouring charges in HSE06, and a neutral H atom by 1.7 to 3.2 eV. In eight small radicals in r²SCAN, each element's largest principal values were on average within 3% of those of PySCF with all electrons. In another, whose spin lies in a p orbital of O, r²SCAN's isotropic part there was 50% too large, and HSE06's 4%. At a Zn with spin in its d shell, the core's term that is left out can exceed the isotropic coupling. In six defects' cells in r²SCAN, four k-points moved the largest isotropic coupling by at most 3%, though in three the gap closed, so a larger cell, which wasn't tried, might not hold the electron so. LAK's and HSE06's values are at r²SCAN's structure, and would differ at their own. No second code has repeated a film.", "lab_check": "Against the largest principal values at ten nuclei, of interstitial Zn in ZnSe, H in CaF₂, muonium in MgO and the radicals ZnH, GaO and InO, HSE06's median miss was 5%, with eight within 30%, which passes our bars of 15% and three quarters. r²SCAN's was 5%, and LAK's 6%. But the only Ga and In among them, in GaO and InO, were 46 and 68% too small in HSE06, 30 and 44% in r²SCAN, and 10 and 12% in LAK. We found no measured coupling of a vacancy, or in a film.", "series": "Hyperfine couplings: oxygen vacancies in amorphous In–Zn oxide (In:Zn = 1:5)", "cell": {"name": "cell 4, site 115", "atoms_with_no_defect": "In12 Zn60 O78", "side_Å": 12.29, "film's_density_g/cm³": 5.92}, "charge": "+1", "metals_about_the_vacant_site_in_the_perfect_film": "Zn4", "atoms_within_4_Å_of_the_defect_or_described_below,_by_their_numbers_in_this_cell,_xyz_in_Å": "the vacant site: 0.00 0.00 0.00; Zn 44: 0.53 -0.67 -1.67; Zn 53: -0.48 1.84 -0.39; Zn 71: 1.61 0.26 1.10; Zn 68: -1.36 -1.23 0.99; O 138: 0.61 -1.28 1.63; O 101: 0.89 -2.54 -1.12; O 119: -1.70 0.10 2.41; O 114: -2.44 -1.68 -0.62; O 134: -0.38 2.06 -2.30; O 131: 2.23 0.14 -2.25; O 104: -2.22 2.32 0.30; O 135: 3.04 1.13 0.38; O 72: -0.80 -1.23 -3.03; O 136: 0.39 3.30 0.70; O 97: 1.37 1.16 2.92; Zn 55: 1.47 1.89 -2.50; In 0: -0.04 -0.34 3.57; Zn 35: -0.15 -3.73 -0.01; In 5: -2.80 -0.65 -2.46; Zn 56: -2.85 1.70 2.04; Zn 49: 0.43 2.83 2.64; Zn 57: -1.26 3.22 -3.68; In 4: -1.05 -0.90 -5.17", "about_this_form": ["In r²SCAN this form's highest filled level lies over the conduction edge or within 0.6 eV of it, so in a larger cell the band may take its electrons."], "electrons": "one more than O²⁻, OH⁻, H⁻ and H₂ need", "spin's_spread": {"r²SCAN": 0.113, "LAK": 0.102, "HSE06": 0.088}, "atom_with_the_most_spin_in_its_sphere": {"r²SCAN": "Zn 53", "LAK": "Zn 53", "HSE06": "Zn 44"}, "nuclei,_which_are_any_H_and_the_atoms_with_the_most_spin_or_contact_density": [{"nucleus": "⁶⁷Zn of atom 53", "neighbours": "O at 1.93, 1.93 and 2.02 Å; nearest metal Zn at 2.74 Å", "from_the_defect_Å": 1.94, "in_the_perfect_film": "O at 1.93, 1.94, 1.97 and 2.06 Å; nearest metal Zn at 2.71 Å", "moved_from_there_Å": 0.13, "spin_in_s,_p_and_d": {"r²SCAN": "0.032 0.038 0.007", "LAK": "0.034 0.042 0.006", "HSE06": "0.036 0.042 0.007"}, "isotropic_coupling_MHz": {"r²SCAN": 144, "LAK": 147, "HSE06": 157}, "principal_values_MHz": {"r²SCAN": [135, 138, 159], "LAK": [137, 140, 164], "HSE06": [147, 150, 173]}}, {"nucleus": "⁶⁷Zn of atom 44", "neighbours": "O at 1.97, 1.98 and 1.98 Å; nearest metal Zn at 2.79 Å", "from_the_defect_Å": 1.88, "in_the_perfect_film": "O at 1.95, 1.96, 1.98 and 2.03 Å; nearest metal Zn at 2.76 Å", "moved_from_there_Å": 0.08, "spin_in_s,_p_and_d": {"r²SCAN": "0.038 0.033 0.005", "LAK": "0.038 0.035 0.006", "HSE06": "0.043 0.037 0.005"}, "isotropic_coupling_MHz": {"r²SCAN": 172, "LAK": 166, "HSE06": 188}, "principal_values_MHz": {"r²SCAN": [165, 166, 185], "LAK": [158, 159, 180], "HSE06": [180, 181, 202]}}, {"nucleus": "¹⁷O of atom 134", "neighbours_(and_how_many_O_each_metal_has)": "Zn at 1.87 Å (3 O), Zn at 1.93 Å (3 O), Zn at 2.00 Å (4 O)", "from_the_defect_Å": 3.11, "in_the_perfect_film": "Zn at 1.93 Å (4 O), Zn at 1.93 Å (4 O), Zn at 1.96 Å (4 O)", "moved_from_there_Å": 0.25, "spin_in_s,_p_and_d": {"r²SCAN": "0.006 0.052 0.000", "LAK": "0.007 0.056 0.000", "HSE06": "0.007 0.053 0.000"}, "isotropic_coupling_MHz": {"r²SCAN": -58.0, "LAK": -60.0, "HSE06": -60.2}, "principal_values_MHz": {"r²SCAN": [-47.7, -48.0, -78.3], "LAK": [-49.8, -50.1, -80.1], "HSE06": [-49.0, -49.8, -81.7]}}, {"nucleus": "¹⁷O of atom 138", "neighbours_(and_how_many_O_each_metal_has)": "Zn at 1.90 Å (3 O), Zn at 2.04 Å (4 O), Zn at 2.07 Å (4 O), In at 2.25 Å (5 O)", "from_the_defect_Å": 2.16, "in_the_perfect_film": "Zn at 1.95 Å (4 O), Zn at 1.98 Å (4 O), Zn at 2.09 Å (5 O), In at 2.21 Å (5 O)", "moved_from_there_Å": 1.22, "spin_in_s,_p_and_d": {"r²SCAN": "0.005 0.035 0.000", "LAK": "0.005 0.039 0.000", "HSE06": "0.006 0.035 0.000"}, "isotropic_coupling_MHz": {"r²SCAN": -43.2, "LAK": -43.8, "HSE06": -48.1}, "principal_values_MHz": {"r²SCAN": [-36.2, -36.5, -56.8], "LAK": [-36.7, -37.1, -57.6], "HSE06": [-40.8, -41.0, -62.6]}}, {"nucleus": "⁶⁷Zn of atom 57", "neighbours": "O at 1.91, 1.94, 1.99 and 2.00 Å; nearest metal Zn at 2.88 Å", "from_the_defect_Å": 5.05, "in_the_perfect_film": "O at 1.92, 1.96, 1.96 and 2.03 Å; nearest metal Zn at 2.90 Å", "moved_from_there_Å": 0.17, "spin_in_s,_p_and_d": {"r²SCAN": "0.004 0.005 0.003", "LAK": "0.004 0.005 0.003", "HSE06": "0.004 0.005 0.002"}, "isotropic_coupling_MHz": {"r²SCAN": 16.6, "LAK": 15.6, "HSE06": 15.4}, "principal_values_MHz": {"r²SCAN": [15.2, 15.8, 18.8], "LAK": [14.2, 14.8, 17.9], "HSE06": [14.2, 14.6, 17.4]}}, {"nucleus": "¹¹⁵In of atom 4", "neighbours": "O at 2.13, 2.13, 2.15, 2.17 and 2.18 Å; nearest metal Zn at 2.97 Å", "from_the_defect_Å": 5.35, "in_the_perfect_film": "O at 2.13, 2.14, 2.14, 2.18 and 2.18 Å; nearest metal Zn at 2.95 Å", "moved_from_there_Å": 0.04, "spin_in_s,_p_and_d": {"r²SCAN": "0.002 0.000 0.000", "LAK": "0.001 0.000 0.000", "HSE06": "0.002 0.000 0.000"}, "isotropic_coupling_MHz": {"r²SCAN": 54.3, "LAK": 39.2, "HSE06": 44.8}, "principal_values_MHz": {"r²SCAN": [53.5, 53.6, 55.8], "LAK": [38.4, 38.5, 40.9], "HSE06": [43.9, 44.0, 46.4]}}], "ESR_pattern's_standard_deviation_mT": {"whole": {"r²SCAN": 9.7, "LAK": 6.5, "HSE06": 7.3}, "without_the_nucleus_that_adds_most": {"r²SCAN": 8.0, "LAK": 5.1, "HSE06": 5.7}}, "run_times": ["r²SCAN single point with spin, and hyperfine couplings, in VASP (149 atoms): 1,120 s on 16 vCPUs (Intel Xeon).", "LAK single point with spin, and hyperfine couplings, in VASP (149 atoms): 868 s on 16 vCPUs (Intel Xeon).", "HSE06 single point with spin, and hyperfine couplings, in VASP (149 atoms): 2,292 s on 32 vCPUs (Intel Xeon)."]}